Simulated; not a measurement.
{"formula": "ScCuAgZn", "space_group": "F-43m", "property": "relaxed structure and formation energy", "method": {"name": "r²SCAN", "program": "dft", "known_error": "On alloys and other crystals with few anions or none in our tests, it missed measured formation enthalpies by 0.05 eV per atom and volumes by 1.5% on average. Its competing phases and elements may have used any of our builds. Put on one zero, their energies agreed within 0.13 meV per atom in nine of ten, but about one magnetic run in fifty ended in another state."}, "notes": ["A learned potential took the relaxation's first steps, and DFT finished it. No distortion of lower symmetry was looked for, except any that an order of spins or orbitals brings, so the crystal may be unstable against one.", "The hull is built from a list of measured and predicted phases of these elements, in the same method. Most of those were relaxed by a learned potential and then loosely by DFT, which in a few left the potential's cell as it was.", "In our tests the cohesive energies of 22 transition metals missed by 0.4 eV per atom on average, and a compound carries its elements' errors in proportion.", "The states at the Fermi level are averaged over about 0.1 eV.", "The formation energy is relative to hcp Sc (ferromagnetic in r²SCAN, unlike the real metal; the moments lower that metal by about 40 meV per Sc atom), fcc Cu, fcc Ag and hcp Zn.", "Our list of phases has no other structure of this formula, so none was compared."], "values": {"formation_energy_eV_per_atom": -0.204, "energy_above_hull_meV_per_atom": 87, "cohesive_energy_eV_per_atom": 3.27, "band_gap_eV": 0.0, "states_at_fermi_level_per_eV_per_atom": 0.57, "unenhanced_sommerfeld_coefficient_mJ_per_K2_per_mol_of_atoms": 1.34, "density_g_per_cm3": 7.32, "volume_Å3_per_atom": 15.97, "magnetic_order": "none", "dimensions_of_bonding": 3, "is_polar": false, "nearest_neighbours_Å": {"Cu–Zn": 2.75, "Sc–Ag": 2.75, "Sc–Cu": 2.75}, "neighbours": {"Sc": "4 Cu at 2.75 Å, 4 Ag at 2.75 Å and 6 Zn at 3.17 Å", "Cu": "4 Zn at 2.75 Å, 4 Sc at 2.75 Å and 6 Ag at 3.17 Å", "Ag": "4 Sc at 2.75 Å, 4 Zn at 2.75 Å and 6 Cu at 3.17 Å", "Zn": "4 Cu at 2.75 Å, 4 Ag at 2.75 Å and 6 Sc at 3.17 Å"}, "lowest_mixture_of_other_formulas": [{"formula": "ScAg2", "space_group": "I4/mmm", "share_of_atoms": 0.375, "formation_energy_eV_per_atom": -0.292, "structure_is_from": "the Materials Project"}, {"formula": "Sc2Cu7Zn3", "space_group": "Cm", "share_of_atoms": 0.343, "formation_energy_eV_per_atom": -0.251, "structure_is_from": "our own calculations"}, {"formula": "Sc6Cu7Zn16", "space_group": "Fm-3m", "share_of_atoms": 0.207, "formation_energy_eV_per_atom": -0.318, "structure_is_by_analogy": true}, {"formula": "ScZn2", "space_group": "P6/mmm", "share_of_atoms": 0.075, "formation_energy_eV_per_atom": -0.407, "structure_is_by_analogy": true}], "energy_above_that_mixture_meV_per_atom": 87}, "structure": {"cell": {"a": 6.346}, "sites": [["Sc", "4a", 0, 0, 0], ["Cu", "4c", 0.25, 0.25, 0.25], ["Ag", "4d", 0.75, 0.75, 0.75], ["Zn", "4b", 0.5, 0.5, 0.5]], "relaxed_in": "r²SCAN", "before_relaxation": {"source": "a calculated one from the Open Quantum Materials Database", "space_group": "F-43m", "cell": {"a": 6.402}, "sites": [["Sc", "4a", 0, 0, 0], ["Cu", "4c", 0.25, 0.25, 0.25], ["Ag", "4d", 0.75, 0.75, 0.75], ["Zn", "4b", 0.5, 0.5, 0.5]]}}, "notes_on_the_results": {"notes": ["No lower state came from starting with parallel or opposed spins."]}, "run_times": {"relaxation_and_ground_state": ["The learned potential PET-MAD, first guess at the structure, which DFT may not use (4 atoms): 11 s on 4 vCPUs (AMD EPYC).", "r²SCAN single point, 7 runs: from 5 s (4 atoms, 8×8×8 k-mesh, light settings) to 19 s (8 atoms, 256 k-points, spin-polarised, light settings) on 4 vCPUs (Intel Xeon), summing to 85 s.", "r²SCAN relaxation, 2 runs (4 atoms): 15 s (9×9×9 k-mesh, 4 steps) and 16 s (15×15×15 k-mesh, 3 steps) on 4 vCPUs (Intel Xeon).", "r²SCAN single point with band energies (4 atoms, 9×9×9 k-mesh, bands at 132 k-points): 20 s on 4 vCPUs (Intel Xeon).", "Together these used 9.8 vCPU-minutes."]}}